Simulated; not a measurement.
{"formula": "La4Sc", "space_group": "R-3m", "property": "Bader charges", "method": {"name": "r²SCAN, with Bader's analysis of the density", "program": "our DFT code", "known_error": "In our tests on over 100 crystals, our DFT code's and VASP's mean charges of an element differed by 0.01 e in the median, and by about 0.3 e at most, in perchlorates, where our DFT code's match a calculation with all the electrons."}, "notes": ["A Bader charge is not an oxidation state: in a salt it's usually smaller, and in an alloy it also counts how the atoms share the space.", "Our own script averages the atoms' charges, and gives any maximum of the density on a bond between two like atoms of a non-metal or metalloid to those atoms.", "Electrons between the atoms, as in an electride, count as an atom's unless the density has a maximum there.", "The remaining notes are on the crystal's structure and ground state.", "r²SCAN can give a metal moments that are too large, or that the real one lacks, and can choose the wrong order."], "caution": "The crystal's structure or ground state is in some doubt; see the notes after the results.", "structure": {"cell": {"a": 3.699, "c": 44.699}, "sites": [["La", "6c", 0, 0, 0.2016], ["La", "6c", 0, 0, 0.3959], ["Sc", "3a", 0, 0, 0]], "relaxed_in": "r²SCAN", "starting_structure": "a calculated one from the Alexandria database"}, "values": {"mean_charges_e": {"La": 0.01, "Sc": -0.05}, "mean_basin_volumes_Å3": {"La": 36.5, "Sc": 30.4}}, "ground_state": {"method": "r²SCAN", "program": "our DFT code", "energy_above_hull_meV_per_atom": 38, "magnetic_order": "antiferromagnetic"}, "notes_on_the_results": {"notes": ["The remaining notes are on the crystal's structure and ground state.", "Another structure of this formula, one from Alexandria in space group I4/mmm, lies 15 meV per atom below the crystal.", "In its magnetic order, a distortion strains the crystal by up to 0.8%, which is averaged out in the structure that is given."]}, "run_times": {"this_property": ["Our DFT code, r²SCAN single point with Bader charges, 2 runs (10 atoms, 320 k-points, spin-polarised): 3.4 to 15 min each on 16 vCPUs (Intel Xeon)."]}}